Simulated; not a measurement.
{"formula": "Y3Te2", "space_group": "R-3m", "property": "Bader charges", "method": {"name": "r²SCAN+rVV10, with Bader's analysis of the density", "program": "our DFT code", "known_error": "In our tests on over 100 crystals, our DFT code's and VASP's mean charges of an element differed by 0.01 e in the median, and by about 0.3 e at most, in perchlorates, where our DFT code's match a calculation with all the electrons."}, "notes": ["Sites are numbered by element in the order of the structure's list, and are given only where an element's atoms differ by 0.05 e or more.", "A Bader charge is not an oxidation state: in a salt it's usually smaller, and in an alloy it also counts how the atoms share the space.", "Our own script averages the atoms' charges, and gives any maximum of the density on a bond between two like atoms of a non-metal or metalloid to those atoms.", "Electrons between the atoms, as in an electride, count as an atom's unless the density has a maximum there.", "The values leave out spin–orbit coupling."], "caution": "The crystal's structure or ground state is in some doubt; see the notes after the results.", "values": {"mean_charges_e": {"Y": 1.03, "Te": -1.55}, "charges_of_unlike_sites_e": {"Y1": 1.66, "Y2": 0.72}, "mean_basin_volumes_Å3": {"Y": 25.0, "Te": 39.3}}, "structure": {"cell": {"a": 4.103, "c": 31.622}, "sites": [["Y", "3a", 0, 0, 0], ["Y", "6c", 0, 0, 0.2097], ["Te", "6c", 0, 0, 0.3938]], "relaxed_in": "r²SCAN+rVV10", "starting_structure": "a calculated one from the Alexandria database"}, "ground_state": {"method": "r²SCAN+rVV10", "program": "our DFT code", "energy_above_hull_meV_per_atom": 74, "magnetic_order": "antiferromagnetic", "kind_of_order_is_decided_in_this_method": false}, "notes_on_the_results": {"notes": ["The remaining notes are on the crystal's structure and ground state.", "The crystal lies 74 meV per atom above another structure of this formula, one from Alexandria in space group Pnma.", "The magnetic order is undecided, since the lowest states are too close to rank with confidence. DFT often gives a metal weak moments that the real one lacks, so this one's may not be real."]}, "run_times": {"this_property": ["Our DFT code, r²SCAN+rVV10 single point with Bader charges (10 atoms, 361 k-points, spin-polarised): 37 s on 16 vCPUs (AMD EPYC)."]}}